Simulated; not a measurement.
{"reaction": "Al(NMe2)2(OiPr) → Al(NMe2)(OiPr) + NMe2", "what": "Loss of NMe2 from bis(dimethylamido)(isopropoxo)aluminium as a radical, in the gas", "ligands": {"NMe2": "dimethylamido", "OiPr": "isopropoxo"}, "about": "Each species is calculated as one uncharged molecule in vacuum, in its lowest form found, whatever its form in a real solid, liquid or vapour. Molecules are chosen to fill series, and some have never been made.", "series": ["Loss of NMe2 from M(NMe2)2(OiPr) as a radical, in the gas", "Loss of X from Al(OiPr)X2 as a radical, in the gas", "Loss of NMe2 from Al(NMe2)2Z as a radical, in the gas", "Loss of NMe2 from Al(NMe2)ₙ(OiPr)₃₋ₙ as a radical, in the gas"], "method": {"program": "The DFT code, in Gaussian basis sets, with all electrons and scalar relativity (X2C).", "structures": "Shapes, conformers and spins were searched with the learned potential OrbMol-v2. The lowest few of each spin were then relaxed in PBE0-D3(BJ), which also gave the harmonic vibrations. That used x2c-TZVPPall on C and H, and the energies' basis on other atoms.", "energies": "Single points on those structures, each with a search for lower electronic states, in x2c-TZVPPall (quadruple zeta from K on) with added diffuse functions, and with no counterpoise correction. Open shells are unrestricted, and so is a singlet where that lowers it. Each species has the spin that is lowest in ωB97M-V, which is the main method. ωB97M(2) is a double hybrid.", "CCSD(T)": "On restricted Hartree–Fock orbitals, in x2c-TZVPPall, plus MP2's change on going to x2c-QZVPPall with added diffuse functions. Hf to Hg instead have cc-pwCVTZ-PP and cc-pwCVQZ-PP, with core potentials. The valence is correlated, with any shells just under it, and the rest is frozen. It isn't extrapolated to a complete basis.", "thermal_terms": "An ideal gas at 1 bar, of rigid rotors with PBE0-D3(BJ)'s unscaled harmonic vibrations. The entropy of modes under about 100 cm⁻¹ is damped by Grimme's formula. Only one conformer counts, so entropies and free energies of floppy molecules are rough. All the methods share these terms, and the spin–orbit shift.", "charges_and_bond_orders": "Intrinsic charges and spin populations come from the DFT code's own form of intrinsic atomic orbitals, and bond orders are Wiberg–Mayer indices in similar orbitals.", "spin_orbit_coupling": "Only degenerate radicals' first-order lowering is counted, from their PBE0 orbitals, or for a free atom from the DFT code's built-in PBE atom."}, "check_against_measurements": "This reaction counts as unchecked, as the check had too few cases like it. On 36 measured main-group bond enthalpies (nearly all to H, halogens or alkyls, and none of them to Ga or In), ωB97M-V is off by a mean of 10 kJ/mol (3.1%), and passes the marks that were set beforehand.", "check_of_the_search": "Of 139 random reactions that were searched again, with 2.5 times the effort and other random starts, 0 of 263 species and 2 of 32 saddles came out over 4 kJ/mol lower. The largest fall in a barrier was 41 kJ/mol (13%). The reaction enthalpies moved by a mean of 0.1 kJ/mol (0.04%). That leaves out 1 whose repeat hadn't ended.", "products_less_reactants": {"enthalpy_at_298_K_kJ_per_mol": {"ωB97M-V": 390.7, "PBE0-D3(BJ)": 358.9, "r²SCAN-D4": 348.0, "ωB97M(2)": 383.0, "CCSD(T)": 384.5}, "agreement": "The 5 values agree on its sign. They span 43 kJ/mol, or 11% of ωB97M-V's.", "its_parts_kJ_per_mol": {"ωB97M-V electronic energy": 403.4, "spin–orbit shift": 0.0, "PBE0-D3(BJ) zero-point energy": -15.4, "heating to 298 K": 2.7}, "PBE0-D3(BJ)_entropy_at_298_K_J_per_mol_K": 197, "ωB97M-V_Gibbs_energy_at_1_bar_kJ_per_mol": {"298 K": 332, "500 K": 292, "700 K": 252}, "D3(BJ)_dispersion's_part_of_PBE0's_value_kJ_per_mol": 15.7}, "the_broken_bond_in_PBE0-D3(BJ)": {"ligand": "NMe2", "distances_Å": {"Al–N": 1.775}, "bond_order": 0.84, "relaxed_force_constant_N_per_m": 378, "ligand's_intrinsic_charge_e": -0.4, "ligand's_Bader_charge_e": -0.81, "electronic_energy_to_part_the_unrelaxed_fragments_kJ_per_mol": 376, "their_relaxation_afterwards_kJ_per_mol": {"the rest": -4, "the ligand": -1}}, "ceilings_on_the_rate": {"method": "A rough ceiling, as no path was searched: the equilibrium constant, times the rate at which the two products would rejoin if every collision of hard spheres 5 Å across did so, and at most kT/h. A barrier to rejoining, a change of spin or the need to line up makes the real rate lower, perhaps by powers of ten. It's the forward rate alone, in the high-pressure limit, so a small molecule at a reactor's pressure can be far slower, and a surface far faster. The rates aren't checked against measurements, and an error of 10 kJ/mol changes one 8-fold at 300 °C. The methods share their entropies, whose error can be tenfold too, and isn't in the spread.", "200 °C": {"log10_of_the_rate_per_s": {"ωB97M-V": -23.0, "PBE0-D3(BJ)": -19.5, "r²SCAN-D4": -18.2, "ωB97M(2)": -22.1, "CCSD(T)": -22.3}, "spread_across_methods_in_powers_of_ten": 4.7, "in_ωB97M-V": {"set_by": "the products' parting", "ΔH_kJ_per_mol": 389, "log10_of_the_prefactor_of_exp(−ΔH/RT)_per_s": 20.0}}, "300 °C": {"log10_of_the_rate_per_s": {"ωB97M-V": -15.5, "PBE0-D3(BJ)": -12.6, "r²SCAN-D4": -11.6, "ωB97M(2)": -14.8, "CCSD(T)": -14.9}, "spread_across_methods_in_powers_of_ten": 3.9, "in_ωB97M-V": {"set_by": "the products' parting", "ΔH_kJ_per_mol": 389, "log10_of_the_prefactor_of_exp(−ΔH/RT)_per_s": 19.9}}, "400 °C": {"log10_of_the_rate_per_s": {"ωB97M-V": -10.2, "PBE0-D3(BJ)": -7.8, "r²SCAN-D4": -6.9, "ωB97M(2)": -9.6, "CCSD(T)": -9.7}, "spread_across_methods_in_powers_of_ten": 3.3, "in_ωB97M-V": {"set_by": "the products' parting", "ΔH_kJ_per_mol": 387, "log10_of_the_prefactor_of_exp(−ΔH/RT)_per_s": 19.8}}}, "species": [{"species": "Al(NMe2)2(OiPr)", "name": "bis(dimethylamido)(isopropoxo)aluminium", "formula": "C7H19AlN2O", "spin": "singlet", "starts_relaxed": {"by the learned potential": 32, "by DFT, until clearly higher": 2}, "in_PBE0-D3(BJ)": {"bonds_to_the_centre": [{"ligand": "NMe2", "count": 2, "distances_Å": {"Al–N": 1.775}, "bond_order": 0.84, "relaxed_force_constant_N_per_m": 378, "ligand's_intrinsic_charge_e": -0.4}, {"ligand": "OiPr", "count": 1, "distances_Å": {"Al–O": 1.69}, "bond_order": 0.79, "relaxed_force_constant_N_per_m": 382, "ligand's_intrinsic_charge_e": -0.48}], "angles_degrees": {"N–Al–N": [123], "N–Al–O": [116, 121]}, "centre's_charge_e": {"intrinsic": 1.27, "Bader": 2.46}, "dipole_moment_D": 0.89, "highest_filled_level_eV": -5.93, "orbital_gap_eV": 5.61, "zero_point_energy_kJ_per_mol": 691.5, "entropy_at_298_K_J_per_mol_K": 525, "strongest_harmonic_infrared_bands_[cm⁻¹,km/mol]": [[1031, 258], [1064, 109], [1221, 413], [2971, 440], [3001, 211]], "atoms_Å": "Al 0.000 0.000 0.000; C 1.775 -2.245 0.144; N 0.833 -1.448 -0.599; C 0.604 -1.973 -1.922; H 2.771 -2.251 -0.322; H 1.886 -1.875 1.164; H 1.446 -3.292 0.211; H -0.119 -1.363 -2.467; H 0.213 -3.001 -1.891; H 1.528 -1.998 -2.517; C 1.968 0.952 1.845; N 0.619 0.974 1.342; C -0.203 1.943 2.025; H 2.011 0.637 2.898; H 2.431 1.947 1.788; H 2.594 0.269 1.268; H 0.219 2.955 1.944; H -1.206 1.968 1.598; H -0.294 1.716 3.097; C -2.959 -1.316 -0.830; C -2.503 0.000 -1.434; C -3.629 1.015 -1.478; O -1.434 0.546 -0.710; H -3.308 -1.157 0.193; H -2.139 -2.038 -0.807; H -3.777 -1.752 -1.407; H -2.174 -0.190 -2.466; H -3.995 1.212 -0.468; H -3.274 1.955 -1.902; H -4.461 0.651 -2.085"}}, {"species": "Al(NMe2)(OiPr)", "name": "(dimethylamido)(isopropoxo)aluminium", "formula": "C5H13AlNO", "spin": "doublet", "⟨S²⟩_in_ωB97M-V": 0.751, "starts_relaxed": {"by the learned potential": 32, "by DFT, until clearly higher": 3}, "in_PBE0-D3(BJ)": {"bonds_to_the_centre": [{"ligand": "NMe2", "count": 1, "distances_Å": {"Al–N": 1.779}, "bond_order": 0.94, "relaxed_force_constant_N_per_m": 367, "ligand's_intrinsic_charge_e": -0.37}, {"ligand": "OiPr", "count": 1, "distances_Å": {"Al–O": 1.695}, "bond_order": 0.84, "relaxed_force_constant_N_per_m": 363, "ligand's_intrinsic_charge_e": -0.48}], "angles_degrees": {"N–Al–O": [116]}, "centre's_charge_e": {"intrinsic": 0.85, "Bader": 1.65}, "centre's_intrinsic_spin_population": 0.87, "dipole_moment_D": 0.35, "highest_filled_level_eV": -5.65, "orbital_gap_eV": 3.44, "zero_point_energy_kJ_per_mol": 473.4, "entropy_at_298_K_J_per_mol_K": 443, "strongest_harmonic_infrared_bands_[cm⁻¹,km/mol]": [[1019, 131], [1067, 121], [1205, 272], [2979, 261], [3129, 107]], "atoms_Å": "Al 0.000 0.000 0.000; C 1.210 1.293 -2.220; N 0.083 0.566 -1.684; C -0.957 0.355 -2.660; H 0.910 2.286 -2.585; H 1.666 0.760 -3.065; H 1.976 1.432 -1.456; H -1.792 -0.200 -2.225; H -1.353 1.305 -3.043; H -0.592 -0.218 -3.524; C 2.986 -0.735 2.301; C 1.758 0.155 2.293; C 2.026 1.495 2.950; O 1.344 0.365 0.966; H 2.768 -1.695 1.831; H 3.795 -0.257 1.745; H 3.328 -0.919 3.322; H 0.959 -0.352 2.855; H 2.815 2.023 2.410; H 1.129 2.116 2.936; H 2.342 1.365 3.987"}}, {"species": "NMe2", "name": "dimethylaminyl radical", "formula": "C2H6N", "smiles": "C[N]C", "spin": "doublet", "⟨S²⟩_in_ωB97M-V": 0.754}], "run_times": ["search over shapes, conformers and spins, with the learned potential OrbMol-v2, 3 runs (9 to 30 atoms): 11 to 299 s each on 4 vCPUs (AMD EPYC).", "PBE0-D3(BJ) relaxations and vibrations, in the DFT code (30 atoms): 168 s on 16 vCPUs (AMD EPYC).", "single points in four functionals, with PBE0's charges and bond orders, in the DFT code (30 atoms): 108 s on 16 vCPUs (AMD EPYC).", "PBE0-D3(BJ) relaxations and vibrations, in the DFT code (21 atoms): 227 s on 8 vCPUs (AMD EPYC).", "single points in four functionals, with PBE0's charges and bond orders, in the DFT code (21 atoms): 92 s on 8 vCPUs (AMD EPYC).", "PBE0-D3(BJ) relaxations and vibrations, in the DFT code (9 atoms): 16 s on 4 vCPUs (AMD EPYC).", "single points in four functionals, with PBE0's charges and bond orders, in the DFT code (9 atoms): 31 s on 4 vCPUs (AMD EPYC).", "CCSD(T) in a triple-zeta basis, and MP2 in a quadruple-zeta one, in the DFT code (30 atoms): 42 s on one H200.", "CCSD(T) in a triple-zeta basis, and MP2 in a quadruple-zeta one, in the DFT code, in which at least one calculation stopped for want of memory (21 atoms): 190 s on 16 vCPUs (AMD EPYC).", "CCSD(T) in a triple-zeta basis, and MP2 in a quadruple-zeta one, in the DFT code (21 atoms): 1,064 s on 32 vCPUs (AMD EPYC).", "CCSD(T) in a triple-zeta basis, and MP2 in a quadruple-zeta one, in the DFT code (9 atoms): 28 s on 8 vCPUs (AMD EPYC).", "PBE0-D3(BJ) single points of the two unrelaxed fragments, in the DFT code (21 atoms): 8 s on 8 vCPUs (AMD EPYC)."]}